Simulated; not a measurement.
{"formula": "CaRh3As2", "space_group": "C2/m", "property": "plasma frequency and Fermi velocity", "method": {"name": "r²SCAN", "program": "The DFT code and BoltzTraP2 26.3.1", "known_error": "In our tests on 28 metals, its plasma frequencies missed the measured ones by 13% in the median and were mostly too high, most of all in the magnets Fe and FeSn, at 1.7 and 2.6 times the measured."}, "notes": ["BoltzTraP2 interpolated the bands from 614 irreducible k-points. The sums over the Fermi surface are at 300 K, without spin–orbit coupling. The plasma frequency is Drude's, unscreened. All electrons are taken to have one mean free path λ, which isn't calculated. Correlations that make electrons heavier are left out."], "values": {"plasma_frequency_eV": 2.43, "rms_fermi_velocity_1e5_m_per_s": 3.18, "resistivity_times_mean_free_path_1e-16_ohm_m2": 27.9, "lowest_plasma_frequency_eV": 1.25, "highest_plasma_frequency_eV": 3.2, "resistivity_times_mean_free_path_along_best_axis_1e-16_ohm_m2": 15.6, "resistivity_times_mean_free_path_along_worst_axis_1e-16_ohm_m2": 94.7}, "structure": {"cell": {"a": 16.21, "b": 3.97, "c": 9.859, "beta": 107.42}, "sites": [["Ca", "2a", 0, 0, 0], ["Ca", "4i", 0.1596, 0, 0.7002], ["Rh", "2d", 0, 0.5, 0.5], ["Rh", "4i", 0.0381, 0, 0.3228], ["Rh", "4i", 0.2171, 0, 0.3963], ["Rh", "4i", 0.319, 0, 0.0384], ["Rh", "4i", 0.3751, 0, 0.7913], ["As", "4i", 0.194, 0, 0.1303], ["As", "4i", 0.362, 0, 0.5437], ["As", "4i", 0.4595, 0, 0.218]], "relaxed_in": "r²SCAN", "starting_structure": "a calculated one from the Alexandria database"}, "ground_state": {"method": "r²SCAN", "program": "dft", "energy_above_hull_meV_per_atom": 21, "magnetic_order": "none"}, "notes_on_the_results": {"notes": ["The plasma frequency is 3.20 eV along b, 2.43 along a and 1.25 normal to the ab plane, with a root mean square of 2.43. On their own k-mesh, these sums have 0.38 states per eV and atom at the Fermi level.", "The resistivity times λ is 15.6 × 10⁻¹⁶ Ω m² along b, 30.3 along a and 94.7 normal to the ab plane, with a harmonic mean of 27.9."]}, "run_times": {"this_property": ["r²SCAN single point with band energies, 5 runs (18 atoms, 160 k-points): from 18 s (bands at 82 k-points) to 54 s (bands at 614 k-points) on 16 vCPUs, summing to 3.3 min.", "BoltzTraP2, band interpolation and Boltzmann transport, 3 runs (18 atoms, 7 bands): from 3 s (82 irreducible k-points) to 4 s (614 irreducible k-points) on 4 vCPUs (AMD EPYC), summing to 11 s.", "Together these used 54 vCPU-minutes."]}}